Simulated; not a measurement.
{"formula": "HfGeO4", "space_group": "I4_1/a", "property": "relaxed structure and ground state", "method": {"name": "SCAN", "program": "VASP 6.6.1", "in_general": "The crystal is relaxed with density functional theory in VASP, a plane-wave PAW code, using SCAN, a meta-GGA functional, with spin. DFT starts from a learned potential's guess (PET-MAD or PET-OMat) where that lies near the starting structure, and from the starting structure too where the guess goes far. A few collinear magnetic orders are tried wherever a moment survives, and the relaxation keeps the starting symmetry unless such an order lowers it. All this is at 0 K, for perfectly ordered crystals, without zero-point energy, spin–orbit coupling, a Hubbard U or long-range dispersion forces. VASP gives the energies, forces and stresses, and our own optimiser moves the atoms and the cell, with the stress corrected for the finite cutoff."}, "structure": {"origin_choice": 2, "cell": {"a": 4.846, "c": 10.481}, "sites": [["Hf", "4a", 0, 0.25, 0.125], ["Ge", "4b", 0, 0.25, 0.625], ["O", "16f", 0.1733, 0.019, 0.2929]], "relaxed_in": "SCAN", "starting_structure": "a measured one from the Crystallography Open Database", "before_relaxation": {"space_group": "I4_1/a", "origin_choice": 2, "cell": {"a": 4.862, "c": 10.497}, "sites": [["Hf", "4a", 0, 0.25, 0.125], ["Ge", "4b", 0, 0.25, 0.625], ["O", "16f", 0.1739, 0.0178, 0.2919]]}}, "values": {"volume_Å3_per_atom": 10.26, "density_g_per_cm3": 8.5, "formation_energy_eV_per_atom": -2.802, "band_gap_eV": 4.83, "least_direct_gap_eV": 4.95, "magnetic_order": "none"}, "measured": ["Measured at an unlisted temperature: a = 4.862 Å and c = 10.497 Å (Ennaciri et al., Journal of the Less Common Metals, 1986; COD 1001684). The relaxed volume is 0.8% smaller. In the measured cell, the relaxed fractional coordinates put every atom within 0.02 Å of its measured place."], "notes_on_the_results": {"notes": ["Relaxed HfGeO₄: space group I4_1/a, 12 atoms in the primitive cell, 10.26 Å³ per atom, 8.50 g/cm³", "Neighbours: Hf has 8 O (4 at 2.12 and 4 at 2.25 Å) [HfO₈ triangular dodecahedron]. Ge has 4 O at 1.77 Å [GeO₄ tetrahedron, angles 104 to 122°]. O has 1 Ge at 1.77 Å and 2 Hf at 2.12 and 2.25 Å. The shortest Hf–Ge distance is 3.43 Å, Hf–Hf 3.57 Å and Ge–Ge 3.57 Å.", "Formation energy: −2.802 eV per atom, from hcp Hf (space group P6_3/mmc), Ge (space group Fd-3m) and O₂ molecules.", "Magnetism: no moments survive from a start with parallel spins.", "Band gap (SCAN): 4.83 eV, indirect, from Γ to a point near k = (0.58, 0.14, 0.01). The least direct gap is 4.95 eV, at a point near k = (0.6, 0.13, 0.03). Here k is in the reciprocal axes of the conventional cell."]}, "run_times": {"this_calculation": ["VASP, SCAN single point, 2 runs (12 atoms): 2.7 min (144 k-points) and 3.4 min (36 k-points, spin-polarised, light settings) on 4 vCPUs (AMD EPYC).", "The learned potential PET-OMat, finite-difference Hessian to precondition DFT's relaxation (12 atoms): 8 s on 4 vCPUs (AMD EPYC).", "VASP, SCAN relaxation (12 atoms, 36 k-points, 3 steps): 3.5 min on 16 vCPUs (AMD EPYC).", "VASP, SCAN single point with band energies (12 atoms, 75 k-points, bands at 130 k-points): 6.1 min on 16 vCPUs (AMD EPYC).", "Together these used 3.0 vCPU-hours."]}}